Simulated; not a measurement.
{"formula": "Ba3RhO5", "space_group": "P4/mbm", "property": "electric field gradients and quadrupole couplings", "method": {"name": "r²SCAN", "program": "dft", "known_error": "In our tests on 74 crystals, none a known magnet or with a U, 83 quadrupole couplings lay typically 10% from the measured ones, but small ones can be far off, and in four salts with nearly degenerate d orbitals Fe's Mössbauer splittings were mostly 1.6 to 3 times too large."}, "notes": ["The gradients are for atoms at rest. Vzz is the tensor's principal value of largest size. A coupling is the size of eQVzz/h, for the isotope's tabulated quadrupole moment Q (Stone, IAEA, INDC(NDS)-0833, 2021). A site's number counts its element's sites in the structure's order.", "The gradients are those of the magnetic state, whose order, uneven filling of the orbitals or slight distortion can give a site a gradient or an asymmetry that the structure's symmetry forbids. Where it makes a site's atoms differ, the largest is given. An NQR line leaves out the hyperfine field of that order, which would split it.", "The remaining notes are on the crystal's structure and ground state.", "r²SCAN can choose the wrong magnetic order, or give one to a crystal that really has none."], "caution": "The crystal's structure or ground state is in some doubt; see the notes after the results.", "values": {"sites": {"Ba1": {"Vzz_1e21_V_per_m2": -4.44, "asymmetry": 0.0, "isotope": "137Ba", "quadrupole_coupling_size_MHz": 25.4, "highest_NQR_line_MHz": 12.7}, "Ba2": {"Vzz_1e21_V_per_m2": -13.5, "asymmetry": 0.03, "isotope": "137Ba", "quadrupole_coupling_size_MHz": 76.8, "highest_NQR_line_MHz": 38.4}, "Rh": {"Vzz_1e21_V_per_m2": 12.3, "asymmetry": 0.11}, "O1": {"Vzz_1e21_V_per_m2": 3.89, "asymmetry": 0.0, "Vzz_axis": "along c", "isotope": "17O", "quadrupole_coupling_size_MHz": 2.41, "highest_NQR_line_MHz": 0.722}, "O2": {"Vzz_1e21_V_per_m2": -5.82, "asymmetry": 0.15, "Vzz_axis": "at 88° to its shortest bond (to Rh)", "isotope": "17O", "quadrupole_coupling_size_MHz": 3.6, "highest_NQR_line_MHz": 1.08}}}, "structure": {"cell": {"a": 7.203, "c": 6.214}, "sites": [["Ba", "2a", 0, 0, 0], ["Ba", "4h", 0.1747, 0.6747, 0.5], ["Rh", "2d", 0, 0.5, 0], ["O", "2b", 0, 0, 0.5], ["O", "8k", 0.3668, 0.8668, 0.2126]], "relaxed_in": "r²SCAN", "starting_structure": "a calculated one from the Alexandria database"}, "ground_state": {"method": "r²SCAN", "program": "dft", "energy_above_hull_meV_per_atom": 74, "magnetic_order": "ferromagnetic"}, "notes_on_the_results": {"notes": ["By Löwdin's projections, O1's p orbital along the axis of Vzz holds 1.62 electrons, and the two across it 1.67 each on average; O2's p orbital along the axis of Vzz holds 1.72 electrons, and the two across it 1.58 each on average. These counts move charge from anions to cations, so they compare only between sites with like neighbours, and to about 0.03 electron. In our tests an imbalance of under 0.2 electron followed the gradient poorly.", "The remaining notes are on the crystal's structure and ground state.", "Without a U, the gap in r²SCAN of a compound with moments on an open d shell can be several times too narrow.", "The ground state leaves out spin–orbit coupling, which is strong on Rh, and can change or remove the moments, and with them the order and any gap."]}, "run_times": {"this_property": ["r²SCAN single point with electric field gradients (18 atoms, 150 k-points, spin-polarised): 20 s on 16 vCPUs (AMD EPYC).", "r²SCAN single point (18 atoms, 150 k-points, spin-polarised): 28 s on 16 vCPUs (AMD EPYC).", "Together these used 13 vCPU-minutes."]}}